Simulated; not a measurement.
{"formula": "Rb4NaHg3F12", "space_group": "Im-3m", "property": "lattice thermal conductivity", "of": {"temperature_K": 300}, "method": {"name": "harmonic phonons by finite displacements in r²SCAN", "program": "Our DFT code for the forces and phonopy 4.13 for the interpolation, with our own scripts for the force constants and sums", "known_error": "In our tests of r²SCAN, 11 of 136 crystals with a measured structure had an imaginary mode, and in 7 crystals whose lowest mode was at 20i to 73i cm⁻¹, VASP's lay within 9 cm⁻¹ of it."}, "notes": ["The electrons are smeared by 0.15 eV, which weakens any anomaly that comes from the Fermi surface.", "The k-points can move a metal's low modes far: in our tests a denser mesh raised one by half in one metal, and made a large imaginary one real in another.", "The spectrum is that of this magnetic state, and weak moments that the real metal lacks could hide an instability.", "The values leave out spin–orbit coupling.", "The remaining notes are on the crystal's structure and ground state.", "Without a U, r²SCAN can turn an insulating oxide or halide with moments into a metal.", "r²SCAN can give a metal moments that are too large, or that the real one lacks, and can choose the wrong order."], "caution": "Some of these results are doubtful; see the notes after them.", "values": {"conductivity_W_per_m_K": null}, "structure": {"cell": {"a": 8.949}, "sites": [["Rb", "8c", 0.25, 0.25, 0.25], ["Na", "2a", 0, 0, 0], ["Hg", "6b", 0, 0.5, 0.5], ["F", "12d", 0.25, 0, 0.5], ["F", "12e", 0.2561, 0, 0]], "relaxed_in": "r²SCAN", "starting_structure": "a calculated one from the Alexandria database"}, "ground_state": {"method": "r²SCAN", "program": "our DFT code", "energy_above_hull_meV_per_atom": 1, "magnetic_order": "ferromagnetic"}, "notes_on_the_results": {"notes": ["Those differ slightly, which adds to the error of any difference between the runs, and can by itself fail a check.", "No conductivity was calculated, since the Boltzmann equation needs every phonon to be real.", "There are imaginary modes at 3 of the 3 wavevectors that were calculated. The lowest calculated mode is 60i cm⁻¹ at H. It has 100% of its kinetic energy on F. F moves furthest. So in r²SCAN the crystal would distort at 0 K, but that functional can invent such a mode in a magnetic metal. In our test it gave a stable ferromagnet (hcp Co) a mode of about 250i cm⁻¹ in two codes, where PBEsol has a real one at 266 cm⁻¹.", "The remaining notes are on the crystal's structure and ground state.", "The ground state's Fermi level lies about 0.3 eV below a gap of about 2.3 eV, with 1 hole between them for every 20 atoms. A functional without exact exchange, or a high symmetry, can spread out a carrier that the real crystal traps."]}, "run_times": {"this_property": ["Our DFT code, r²SCAN single point, 27 runs (spin-polarised): from 32 s (20 atoms, 8×8×8 k-mesh) to 6.3 min (40 atoms, 108 k-points) on 16 vCPUs (Intel Xeon), summing to 1.8 h.", "Our DFT code, r²SCAN single point, 13 runs (40 atoms, 256 k-points, spin-polarised): 35 to 76 min each on 16 vCPUs, summing to 13 h.", "phonopy, phonon spectrum and thermal properties from given force constants (20 atoms): 1 s on 4 vCPUs (AMD EPYC).", "phonopy, phonon density of states from given force constants (20 atoms): 2 s on 4 vCPUs (AMD EPYC).", "Together these used 245 vCPU-hours."]}}